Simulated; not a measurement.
{"formula": "BaHI3O9", "space_group": "P2_1/c", "property": "point defect", "of": {"defect": "N on O's site", "site": ["O", "4e", 0.2329, 0.6277, 0.4874]}, "method": {"name": "r²SCAN supercell at one k-point, searched from several starting structures in PBEsol, corrected for its size, and set against HSE06's band edges", "program": "VASP 6.6.1, with our DFT code for the band edges and the permittivity, and pydefect 0.10.1 for the correction", "known_error": "Twenty-four acceptors' levels were 0.26 eV from measured ones on average, and mostly too deep; formation energies were 0.5 eV off for Schottky and Frenkel pairs, nearly all in halides, and a like calculation of neutral oxygen vacancies was 0.8 eV off."}, "notes": ["The band edges are HSE06's, by our DFT code, 4.7 eV apart. Aligned by the mean electrostatic potential, HSE06's valence-band top lies 0.58 eV below r²SCAN's, and its conduction-band bottom 0.32 eV above r²SCAN's, whose gap is 3.84 eV with the supercell's settings. These values leave out spin–orbit coupling, which narrows the ground state's gap by 0.11 eV. Unless it is said below, a deep level stays put while those edges move, so its depth changes by that edge's shift.", "Each charge's spin was chosen at a k-point that splits degenerate levels, and in PBEsol unless another came close there, so a higher one may be the true one. Only the nearest neighbours are listed, so longer bonds may be left out.", "The remaining notes are on the crystal's structure and ground state.", "The gap in r²SCAN is typically 20 to 30% too narrow, by our tests.", "With spin–orbit coupling a gap in r²SCAN is usually too narrow, so it needn't be nearer the real one than the gap without."], "caution": "Some of these results are doubtful; see the notes after them.", "structure": {"cell": {"a": 7.793, "b": 8.038, "c": 13.849, "beta": 92.76}, "sites": [["Ba", "4e", 0.1513, 0.2041, 0.001], ["H", "4e", 0.2817, 0.6635, 0.6759], ["I", "4e", 0.0299, 0.5095, 0.2318], ["I", "4e", 0.3219, 0.6696, 0.9667], ["I", "4e", 0.4335, 0.2054, 0.2715], ["O", "4e", 0.0071, 0.1889, 0.6701], ["O", "4e", 0.0527, 0.5469, 0.6526], ["O", "4e", 0.1623, 0.1031, 0.3287], ["O", "4e", 0.1804, 0.5526, 0.0415], ["O", "4e", 0.2329, 0.6277, 0.4874], ["O", "4e", 0.3375, 0.7019, 0.7367], ["O", "4e", 0.3378, 0.1005, 0.8045], ["O", "4e", 0.4031, 0.2152, 0.1421], ["O", "4e", 0.485, 0.1758, 0.4524]], "relaxed_in": "r²SCAN", "starting_structure": "a measured one from the Crystallography Open Database"}, "values": {"stable_charges": null, "transition_levels": null, "formation_energy_with_fermi_level_at_valence_band_top_eV": null, "formation_energy_with_fermi_level_in_mid_gap_eV": null}, "ground_state": {"method": "r²SCAN", "program": "our DFT code", "energy_above_hull_meV_per_atom": 0, "magnetic_order": "none"}, "notes_on_the_results": {"notes": ["Charges from +3 to −1 were calculated, in a supercell of 112 atoms whose images lie 11.2 Å apart. There, at one mean-value k-point, away from Γ, VASP relaxed 20 defect structures with PBEsol, and then, with r²SCAN, the best at each charge that the defect held. A relaxation stops, often at its first step in the second functional, once it is predicted to gain under 4 meV more in the first or 8 meV in the second, and that gain is counted. One that runs out of steps may have up to 50 meV left. The size correction (after Kumagai and Oba) uses a static permittivity of 9.0 to 11.4 by axis. Of three sites it is on the one that is lowest at a charge of −1, by 0.02 and 0.39 eV in PBEsol. Its other charges were started only there, and on another site its levels may differ. Of the nine sites that O has, only three were calculated.", "The defect's levels aren't settled, since at a charge of +3 a run didn't finish or didn't settle.", "The study goes on without counting those runs of the defect, so none of the numbers below is settled. As the Fermi level rises through the gap, the defect's charge goes from +3 to +2, then +1, then 0, then −1. (+3/+2) lies 1.01 eV above the valence-band top and 3.72 eV below the conduction-band bottom. (+2/+1) lies 1.53 eV above the valence-band top and 3.21 eV below the conduction-band bottom. (+1/0) lies 1.86 eV above the valence-band top and 2.88 eV below the conduction-band bottom. (0/−1) lies 2.10 eV above the valence-band top and 2.63 eV below the conduction-band bottom. A missing state could only deepen the acceptor level.", "At a charge of −1, it has 1 H at 1.05 Å and 1 I at 1.87 Å, where O had 1 I at 1.80 Å, and lies 0.4 Å off the site, and one H atom has moved 1.3 Å towards the defect's site. At a charge of 0, with one unpaired electron and 89% of the atoms' spin on one N and one O, it has 1 O at 1.26 Å, where O had 1 I at 1.80 Å (of which 1 I is now 2.18 Å away), and lies 1.9 Å off the site. At a charge of +1, with two unpaired electrons and 78% of the atoms' spin on one N and one O, it has 1 O at 1.22 Å, where O had 1 I at 1.80 Å (of which 1 I is now 2.21 Å away), and lies 1.8 Å off the site, and one I atom has moved 0.9 Å off its site. At a charge of +2, with one unpaired electron and 93% of the atoms' spin on one N and one O, it has 1 O at 1.19 Å, where O had 1 I at 1.80 Å (of which 1 I is now 2.56 Å away), and lies 0.5 Å off the site, and one O atom has moved 1.4 Å towards the defect's site. At a charge of +3, it has 1 O at 1.15 Å, where O had 1 I at 1.80 Å (of which 1 I is now 2.45 Å away), and lies 1.0 Å off the site, and one I atom has moved 1.4 Å away from the defect's site.", "Formation energy, not settled: 4.67 eV with the Fermi level in mid-gap (0.54 eV at the valence-band top and 2.30 eV at the conduction-band bottom), with chemical potentials, counted from the elements at 0 K, of −1.03 eV for N and 0.00 eV for O, in equilibrium with N₂ gas at 1000 K and 1 bar, solid H₂O from the Materials Project and solid Ba(IO₃)₂ from the Materials Project. By these energies the crystal can't form from H₂, I₂ and O₂ at 1000 K and 1 bar (−0.71 eV for H, −1.06 eV for I and −1.10 eV for O), so the growth that needs the least of those gases is taken, whether or not it is the best.", "At a charge of 0 the defect can capture an electron from the conduction-band bottom, which frees 2.63 eV. Its luminescence isn't settled, since its levels aren't, so these numbers are only for information. The atoms then rearrange, by 13.6 amu^½ Å in mass-weighted distance, and give 2.39 eV to phonons, so the emission peaks at 0.25 eV. Of that relaxation, 0.25 eV is the correction for the cell's size, mostly for the ions' polarisation beyond it. The motion and its forces are only those within the cell. An atom moves by 1.5 Å or more, so that distance is too long if a like site lies nearer. By the forces that set off that motion, the phonons' mean energy is 44 meV, and so the Huang–Rhys factor is 54. That makes the band 0.76 eV wide at half its height in the cold, and 0.92 eV at 300 K. The two states' parabolas cross 0.01 eV up, which is the classical barrier to capture without light. Any error in HSE06's gap passes into these energies.", "At a charge of +3 and −1 at least one starting structure didn't settle, or rearranged the whole cell, and is left out.", "The remaining notes are on the crystal's structure and ground state.", "The ground state's band edges weren't searched for again with spin–orbit coupling, so its gap with that may be too wide."]}, "run_times": {"this_property": ["Our DFT code, r²SCAN single point (56 atoms, 12 k-points): 9 s on 16 vCPUs (AMD EPYC).", "Our DFT code, HSE06 single point with band energies (56 atoms, 8 k-points, bands at 2 k-points): 4.8 min on 32 vCPUs (AMD EPYC).", "Our DFT code, r²SCAN single point with band energies (56 atoms, 24 k-points, bands at 4 k-points): 20 s on 16 vCPUs (AMD EPYC).", "Our DFT code, r²SCAN DFPT Γ-point phonons, permittivity and Born charges with their ground state (56 atoms, 12 k-points, further k-points of its own for the field's response): 9.4 min on 16 vCPUs (Intel Xeon).", "pydefect, finite-size charge corrections, 28 runs: 2 to 4 s each on 4 vCPUs (Intel Xeon), summing to 64 s.", "Its runs, timed or not, include those on the perfect crystal, and any on an element, but not those behind its hull of competing phases."]}}